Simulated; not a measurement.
{"formula": "Sr2InOsO6", "space_group": "P2_1/c", "property": "orbital make-up of the electronic states", "method": {"name": "r²SCAN, with Löwdin's projections of the states", "program": "our DFT code", "known_error": "In our tests on 61 crystals, our DFT code and VASP agreed within 0.05 eV on a centre and 1 point on a share nine times in ten, but another choice of orbitals often changes a share by 10 to 60% of itself, and typically moves a centre by 0.1 eV, or by 0.3 for an early metal's d and 0.7 for a metal's p."}, "notes": ["Our DFT code projects the states on free atoms' orbitals, made orthogonal by Löwdin's method, and our own script averages over energy, so counts and shares are approximate.", "A shell's centre is the mean energy of the middle 80% of its filled states, over all its element's atoms, and its marks are the means around their 10% and 90% points. Its count includes its share of the bonds, so a formally empty shell has one too.", "What a shell has below the lowest energy that is counted, as in the 2s bands of N, O and F, is left out, so its count can be short.", "Energies are from the valence-band top, and states are counted down to −12 eV, or −17 for In 5s. A shell may have gaps between its marks, so its centre is a mean and needn't be a level. Weight in a distant band can pull a mark far out, and the centre too.", "The shares of the highest filled and the lowest empty state are means over any states that are degenerate with them. Those within 0.3 eV can differ, since a flatter band nearby can outweigh that state.", "The rest of the states lies in shells that aren't named, such as most elements' outer s, or in no orbital, as between the atoms. Most metals' empty p shells aren't projected on, so their neighbours' counts and shares take in part of that weight.", "The empty d shell of Sr is projected on for the shares, and not for the counts.", "The d shell of Sr is wide enough to take in part of the neighbours' states, so its weight in the filled states can be too high.", "These states are calculated without spin–orbit coupling, which would split In 5p and Os 5d.", "The remaining notes are on the crystal's structure and ground state.", "With spin–orbit coupling a gap in r²SCAN is usually too narrow, so it needn't be nearer the real one than the gap without.", "The magnetic orders were compared without spin–orbit coupling, which is strong on Os, and can change which is lowest.", "r²SCAN can choose the wrong magnetic order, or give one to a crystal that really has none."], "caution": "The crystal's structure or ground state is in some doubt; see the notes after the results.", "values": {"filled_shells": {"In 5s": {"electrons_per_atom": 0.5, "centre_eV": -7.09, "lower_mark_eV": -7.9, "upper_mark_eV": -3.8}, "In 5p": {"electrons_per_atom": 0.7, "centre_eV": -4.99, "lower_mark_eV": -6.7, "upper_mark_eV": -2.4}, "Os 5d": {"electrons_per_atom": 5.2, "centre_eV": -4.43, "lower_mark_eV": -6.7, "upper_mark_eV": -0.3}, "O 2p": {"electrons_per_atom": 5.1, "centre_eV": -3.48, "lower_mark_eV": -6.3, "upper_mark_eV": -1.7}}, "shares_within_0.3_eV_of_the_valence_band_top_percent": {"O 2p": 48, "Os 5d": 46, "Sr 4d": 3, "In 5p": 1, "the rest": 2}, "shares_within_0.3_eV_of_the_conduction_band_bottom_percent": {"Os 5d": 65, "O 2p": 26, "Sr 4d": 3, "In 5s": 2, "In 5p": 1, "the rest": 3}, "shares_of_the_highest_filled_state_percent": {"O 2p": 51, "Os 5d": 45, "Sr 4d": 2, "In 5s": 1, "the rest": 2}, "shares_of_the_lowest_empty_state_percent": {"Os 5d": 61, "O 2p": 19, "In 5s": 11, "Sr 4d": 2, "the rest": 7}}, "structure": {"cell": {"a": 5.701, "b": 5.718, "c": 9.858, "beta": 125.16}, "sites": [["Sr", "4e", 0.2566, 0.0318, 0.7502], ["In", "2a", 0, 0, 0], ["Os", "2d", 0.5, 0, 0.5], ["O", "4e", 0.1914, 0.0145, 0.2614], ["O", "4e", 0.263, 0.7049, 0.0361], ["O", "4e", 0.3348, 0.226, 0.0376]], "relaxed_in": "r²SCAN", "starting_structure": "a calculated one from the Materials Project"}, "ground_state": {"method": "r²SCAN", "program": "our DFT code", "energy_above_hull_meV_per_atom": 0, "magnetic_order": "antiferromagnetic"}, "notes_on_the_results": {"notes": ["The remaining notes are on the crystal's structure and ground state.", "Learned potentials relaxed some other structures of this formula and put them higher, and DFT didn't calculate them, so one may still be lower.", "The ground state's band edges weren't searched for again with spin–orbit coupling, so its gap with that may be too wide.", "Without a U, the gap in r²SCAN of a compound with moments on an open d shell can be several times too narrow."]}, "run_times": {"this_property": ["Our DFT code, r²SCAN single point with density of states, 2 runs (40 atoms, 3×3×3 k-mesh, 7×7×7 k-mesh for the density of states, spin-polarised): 5.1 min each on 16 vCPUs (AMD EPYC).", "Of these, the runs added for the analysis of the shells (methods run: r²SCAN) used 81 vCPU-minutes.", "Of these, the runs added for the analysis of the band edges (methods run: r²SCAN) used 81 vCPU-minutes.", "A calculation may also rest on runs that weren't added for it."]}}